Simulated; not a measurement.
{"formula": "V2N", "space_group": "P-31m", "property": "Bader charges", "method": {"name": "r²SCAN, with Bader's analysis of the density", "program": "our DFT code", "known_error": "In our tests on over 100 crystals, our DFT code's and VASP's mean charges of an element differed by 0.01 e in the median, and by about 0.3 e at most, in perchlorates, where our DFT code's match a calculation with all the electrons."}, "notes": ["Sites are numbered by element in the order of the structure's list, and are given only where an element's atoms differ by 0.05 e or more.", "A Bader charge is not an oxidation state: in a salt it's usually smaller, and in an alloy it also counts how the atoms share the space.", "Our own script averages the atoms' charges, and gives any maximum of the density on a bond between two like atoms of a non-metal or metalloid to those atoms.", "Electrons between the atoms, as in an electride, count as an atom's unless the density has a maximum there."], "values": {"mean_charges_e": {"V": 0.89, "N": -1.78}, "charges_of_unlike_sites_e": {"N1": -1.81, "N2": -1.76}, "mean_basin_volumes_Å3": {"V": 10.8, "N": 9.5}}, "structure": {"cell": {"a": 4.874, "c": 4.519}, "sites": [["V", "6k", 0.3371, 0, 0.2455], ["N", "1a", 0, 0, 0], ["N", "2d", "1/3", "2/3", 0.5]], "relaxed_in": "r²SCAN", "starting_structure": "a calculated one from the Materials Project"}, "ground_state": {"method": "r²SCAN", "program": "our DFT code", "energy_above_hull_meV_per_atom": 0, "magnetic_order": "none"}, "run_times": {"this_property": ["Our DFT code, r²SCAN single point with Bader charges (9 atoms, 1,100 k-points): 18 s on 4 vCPUs (AMD EPYC)."]}}